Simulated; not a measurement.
{"fragment": "Cu(hfac)2", "formula": "CuC10H2O4F12", "covered_by": "Al*, 29 in the cell, or 15.9 a nm²", "abbreviations": {"hfac": "hexafluoroacetylacetonate, C5HO2F6"}, "face": "θ-CuAl₂(001)", "about": "Part of a network of reactions for the thermal atomic layer deposition of CuAl2 on itself. The slab was cut from the crystal at rev-vdW-DF2's lattice (a = 6.044, c = 4.870 Å), and is 7.1 Å thick, with its lowest 55% of atoms held and Al outermost. In rev-vdW-DF2 it had the lowest surface energy of 29 endings of 9 low-index faces that aren't polar, each in its smallest cell, at chemical potentials midway between those of the film's equilibria with its two neighbouring solids. In rev-vdW-DF2's tests of this slab with Cl, CO and an adatom, a finer k-mesh than the energies' moved an energy of adsorption by up to 0.07 eV (5.8%), a wider cell (where the site was the same) by 0.02 eV (1.8%), and more held layers by 0.10 eV (8.0%), where the percentages are of those energies' mean size. The film is taken to be this form of the crystal, though it may grow in another, or be amorphous.", "method": "Plane-wave PAW DFT in our DFT code. rev-vdW-DF2 made the structures and vibrations, from starts that learned potentials proposed, and r²SCAN+rVV10, optB88-vdW and RPBE are single points on those structures. optB88-vdW is close kin to rev-vdW-DF2, so their agreement shows little. RPBE has no dispersion, so it binds large fragments too weakly, to the slab and to each other. A star marks what is adsorbed. Energies are electronic, with no zero-point energy unless they say so. PET-MAD ran with D3 dispersion. The slab is Al80Cu30, with its lowest 60 atoms held, in a cell of 1.83 nm² by 27.5 Å, with a dipole correction. Its k-mesh is 2×2 shifted for structures and 3×3 for energies, which are extrapolated from a Gaussian smearing of 0.2 eV. Each energy had a search for lower electronic states. rev-vdW-DF2's also tested for a magnet, and the other methods have spin only where it found one. In a bond or a structure the slab's atoms are marked (s) and the layer's (l), and z is from the slab's highest atom under the layer alone. Atoms count as bonded within 1.22 times the sum of their covalent radii plus 0.1 Å, and hollows of different stacking aren't told apart. Wavenumbers are with the slab held still, so by the reduced mass the stretch of a bond to one of its atoms is too low, by up to about half where that atom is much the lighter. The layer is held still too, so the stretch of a heavy atom's bond to one of its light atoms can be several times too low. The layer serves as the surface. Its atoms stay near their places in the lowest arrangement found in which all touch the slab, and none of the slab's moves by over about 1.8 Å. Each energy is taken against that layer alone. Whatever the equation names is added to the whole layer. Whether such a layer would form, or last at a process's temperature, isn't tested here.", "the_layer_alone_in_rev-vdW-DF2": {"copies_by_their_bonds": {"Al to 4 Al and 1 Cu": 9, "Al to 2 Al": 7, "Al to 1 Al": 7, "no bond to the slab": 3, "Al to 3 Al": 2, "Al to 3 Al and 1 Cu": 1}, "contacts_of_bonding_length_between_copies": {"Al–Al": 73}}, "known_errors": ["Against 9 binding energies of H, O and small molecules on Ru, Rh and Ir, derived from measurements, the mean absolute error was 0.33 eV (29% of the mean size) in rev-vdW-DF2, 0.49 (43%) in r²SCAN+rVV10, 0.33 (29%) in optB88-vdW and 0.29 (25%) in RPBE. In rev-vdW-DF2, all of them were too strong. RPBE's error is mostly that of NH₃ and two alkanes, which it binds too weakly or not at all. In rev-vdW-DF2, 7 differences between them of over 0.2 eV (0.61 on average) were 25% off, and 100% had the right sign. So rev-vdW-DF2 missed our pass mark (0.2 eV and 25%, with differences under 50% off and 85% right in sign). Trends between faces are barely tested. No measured case had a halogen, a precursor or a large ligand, or was on Mo or a compound.", "In all 26 whole reactions that were checked against tabulated enthalpies (of metal halides, carbonyls and RuO₄), all four methods put the way from the gaseous precursor to the film too far uphill, by a mean 1.6 to 1.9 eV a molecule (47% to 57% of the mean size). Their spread doesn't show this error, and how it's shared among the steps is unknown.", "That check is of clean faces. Among spectators only two values were checked, water's binding among O on Ru and CO's barrier to burning among O on Rh (with 0.44 of a layer, against the measured 0.5), and the mean absolute error was 0.18 eV (20% of the mean size) in rev-vdW-DF2, 0.33 (37%) in r²SCAN+rVV10, 0.18 (21%) in optB88-vdW and 0.27 (30%) in RPBE. These are too few for a pass.", "A lower arrangement may exist. A fragment that is no step's reactant has seldom had such a start.", "Of 161 random states and tops on covered faces, a search twice as long from another seed found one lower by over 0.1 eV for 29 (18%), by 1.12 eV at most, and only a higher one for 25. It found one for 1 of the 2 that had none.", "In 14 random cases with no spin in the narrower cells, VASP's r²SCAN+rVV10 gave the saddles' heights over their two ends within 0.008 eV of this program's on average (1.0% of their mean size), and 0.04 eV at worst."], "search": "The learned potential PET-MAD relaxed 112 starts, and then 96 changes to the lowest. The starts brought the free molecule down onto the layer, and as that could bond its centre to the surface, 48 more were docked. Another learned potential relaxed the lowest again, with more starts. DFT relaxed 4 of the proposed structures.", "reaction": "Cu(hfac)2(g) → Cu(hfac)2*", "its_energy_eV": {"covered": {"rev-vdW-DF2": -4.62, "r²SCAN+rVV10": -4.73, "optB88-vdW": -5.0, "RPBE": -2.34, "range": "2.66 eV, 64% of their mean size (0.38 eV without RPBE)", "signs": "agree"}, "clean": {"rev-vdW-DF2": -6.16, "r²SCAN+rVV10": -6.5, "optB88-vdW": -6.59, "RPBE": -3.28}}, "rise_from_the_clean_face_eV": {"rev-vdW-DF2": 1.54, "r²SCAN+rVV10": 1.78, "optB88-vdW": 1.59, "RPBE": 0.94, "range": "0.84 eV, 57% of their mean size (0.24 eV without RPBE)", "signs": "agree"}, "in_rev-vdW-DF2": {"bonded": "Cu to 4 Al; O to 1 Al (×3); C to 1 Al", "bonded_on_the_clean_face": "Cu to 4 Al and 1 Cu; O to 1 Al (×3); C to 1 Al (×2); F to 1 Al; O to 2 Al", "bonds_to_the_slab_Å": {"Cu1–Al(l)": [2.46, 2.47, 2.58, 2.79], "O2–Al(l)": [1.83], "C6–Al(l)": [2.08], "O7–Al(l)": [1.83], "O16–Al(l)": [1.79]}, "own_bonds_Å": {"O2–C3": 1.35, "C3–C4": 1.35, "C4–C6": 1.5, "Cu1–O7": 2.19, "C6–O7": 1.46, "C6–C8": 1.52, "C8–F9": 1.36, "C8–F10": 1.37, "C8–F11": 1.36, "C3–C12": 1.51, "C12–F13": 1.36, "C12–F14": 1.35, "C12–F15": 1.37, "O16–C17": 1.3, "C17–C18": 1.38, "C18–C20": 1.42, "Cu1–O21": 2.04, "C20–O21": 1.25, "C20–C22": 1.55, "C22–F23": 1.36, "C22–F24": 1.34, "C22–F25": 1.35, "C17–C26": 1.53, "C26–F27": 1.36, "C26–F28": 1.35, "C26–F29": 1.35}, "bader_charge_e": "not given, as its basins were doubtful", "work_function_eV": {"the_layer_alone": 4.29, "with_it": 4.81}, "structure_Å": "Cu1 0.00 0.00 3.65; O2 -2.06 -0.93 4.16; C3 -2.06 -1.55 5.36; C4 -1.07 -2.36 5.80; H5 -1.18 -2.79 6.79; C6 0.13 -2.74 4.98; O7 1.03 -1.62 4.71; C8 0.90 -3.81 5.74; F9 1.23 -3.44 7.01; F10 2.08 -4.12 5.13; F11 0.18 -4.96 5.83; C12 -3.28 -1.24 6.19; F13 -3.35 0.08 6.51; F14 -3.33 -1.94 7.34; F15 -4.41 -1.52 5.48; O16 -3.11 2.71 5.05; C17 -2.53 3.23 6.09; C18 -1.25 3.04 6.55; H19 -0.93 3.63 7.41; C20 -0.34 2.07 6.03; O21 -0.61 1.21 5.18; C22 1.09 2.10 6.64; F23 1.67 3.31 6.44; F24 1.88 1.16 6.09; F25 1.05 1.89 7.98; C26 -3.47 4.17 6.86; F27 -3.84 5.22 6.07; F28 -2.91 4.68 7.97; F29 -4.60 3.52 7.21; Al(l) 2.16 -1.72 3.28; Al(l) 0.02 -1.19 1.37; Al(l) 1.80 0.68 2.11; Al(l) -0.92 1.65 2.06; Al(l) -2.57 -1.57 2.52; Al(l) -0.49 -3.29 3.08; Al(l) -3.10 2.47 3.28"}, "notes": ["Cu(hfac)2* is bound differently on the clean face (Cu to 4 Al and 1 Cu; O to 1 Al (×3); C to 1 Al (×2); F to 1 Al; O to 2 Al), so the two faces' values are of unlike states."], "doubts": ["Some of these results are doubtful; see the notes after them."], "notes_on_the_results": {"doubts": ["On PET-MAD 27 of 112 starts of Cu(hfac)2* broke up, so it may split as it lands. Its state is only the lowest that stayed whole.", "On PET-MAD 41 of 112 starts of Cu(hfac)2* on the clean face broke up, so it may split as it lands. Its state is only the lowest that stayed whole."]}, "run_times": ["a search for a fragment's layers with the learned potential PET-MAD (140 atoms): 4,751 s on 16 vCPUs (AMD EPYC).", "anneals by molecular dynamics, and relaxations with a learned potential, and not DFT (139 atoms): 157 s on one shared H100.", "relaxations with a learned potential, and not DFT, 2 runs (139 to 168 atoms): 3 to 81 s each on one shared H100.", "rev-vdW-DF2 relaxation of a slab in our DFT code, 9 runs (139 to 168 atoms): 76 to 2,509 s each on 16 vCPUs (AMD EPYC, Intel Xeon).", "rev-vdW-DF2 single point on a slab in our DFT code, with a search for lower electronic states, 4 runs (139 to 168 atoms): 48 to 547 s each on 16 vCPUs (AMD EPYC, Intel Xeon).", "a search for a fragment's poses with the learned potential PET-MAD (168 atoms): 3,738 s on 16 vCPUs (Intel Xeon).", "r²SCAN+rVV10 single point on a slab in our DFT code, with a search for lower electronic states, 2 runs (139 to 168 atoms): 563 to 671 s each on 16 vCPUs (Intel Xeon).", "optB88-vdW single point on a slab in our DFT code, with a search for lower electronic states, 2 runs (139 to 168 atoms): 62 to 98 s each on 16 vCPUs (AMD EPYC).", "RPBE single point on a slab in our DFT code, with a search for lower electronic states, 2 runs (139 to 168 atoms): 63 to 140 s each on 16 vCPUs (AMD EPYC, Intel Xeon).", "rev-vdW-DF2 force constants of an adsorbate by finite differences in our DFT code, 5 runs (168 atoms): 1,014 to 3,277 s each on 16 vCPUs (AMD EPYC, Intel Xeon)."]}